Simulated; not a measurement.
{"material": "Hf0.5Zr0.5O2 with Lu on 12.5% of the cation sites and Nb on 12.5% of the cation sites, stress-free", "wanted": "its permittivity, stiffness and piezoelectric constants", "series": ["Hf0.5Zr0.5O2 with 4 X on cation sites and 4 Nb on cation sites, in a cell of 32 formula units, stress-free: the element X changes", "Hf0.5Zr0.5O2 with n Lu on cation sites and n Nb on cation sites, in a cell of 32 formula units, stress-free: the number n changes", "Fluorite oxides with 4 Lu on cation sites and 4 Nb on cation sites, in a cell of 32 formula units, stress-free: the host changes"], "method": "Plane-wave PAW DFT in our DFT code, at 0 K, in a neutral periodic cell of 32 formula units, Hf12Zr12Lu4Nb4O64, with a smooth cutoff centred at 570 eV (510 in HSE06). Structures were searched with the learned potential PET-MAD, and relaxed on the forces of r²SCAN+rVV10. The cations are in one fixed quasi-random arrangement. The search for the tetragonal phase leans against forms in which Hf and Zr lose their eighth bond, so such a form can lie lower. The cell's edges are relaxed and its angles held, but for the monoclinic one. Values in r²SCAN, PBEsol, LDA and HSE06 are each relaxed again in that functional, on its own lattice. Gaps are between the last filled and the first empty level on four k-points that include Γ, after a search for lower electronic states. Optical permittivities and Born charges are by perturbation theory, on k-points that our DFT code refines. The ions' harmonic response, the stiffness and the Berry phases are by finite differences on the k-point (¼, ¼, ¼), and in HSE06 on those four points.", "definitions": "Permittivities are relative and at fixed strain, stiffnesses are at fixed field, and piezoelectric constants are the proper ones. All are those of one domain, with no part from moving walls, hopping defects or a change of phase. Axes 1, 2 and 3 are x, y and z, which lie along or near each cell's a, b and c. In the polar phase a is the long axis, and c points along the polarisation as counted from the fluorite structure. The tetragonal phase has a cell like the fluorite's, and its fourfold axis is that of its largest shift, which is usually a. d33f is along c, with the plane across it clamped. A mean is a third of the trace. The effective polar frequency is that at which one vibration with all the Born charges' strength would give the ions' part of the permittivity. The shifts are means along axis 3, for a field or a strain along it, and linearity is tested only there. Coordinations are Hoppe's effective ones.", "known_errors": ["Mean errors of r²SCAN+rVV10 against measurements at room temperature, with marks that were set beforehand: monoclinic and polar fluorites' static permittivity, 17% on 4 values (mark 25%); bulk yttria-stabilised zirconia's static permittivity, 21% on 4 values (mark 20%) and 44% on 1 change with doping, which misses; doped tetragonal and cubic films' static permittivity, 41% on 6 values (mark 25%), which misses; yttria-stabilised zirconia's optical permittivity, 9% on 1 value (mark 10%).", "For HfO2 and its alloys alone, the sizes were off by these amounts: static permittivity −31 to +145% (8 values).", "For ZrO2 and its alloys alone, the sizes were off by these amounts: static permittivity −11 to +27% (6 values); optical permittivity +9% (1 value).", "Laboratories differ by up to about half on these permittivities. Stiffnesses, piezoelectric constants, strained films and uncompensated vacancies weren't checked against measurements.", "Against denser k-meshes, in one or two doped cells, the semilocal permittivities, stiffnesses and e33 moved by 0.2% at most, and the shears' e by under 2%, but the one k-point splits tetragonal HfO2's two equal principal values by up to 6%.", "In 16 polar cells VASP, along our DFT code's patterns of shifts, differed on average by 2.9% in the ions' part of ε33, 3.7% in e33 and 0.6% in C33.", "In 3 doped hafnias, the standard deviation between two or three quasi-random arrangements was 0 to 2% in the monoclinic phase's mean static permittivity, 1 to 5% in the polar one's, 18 to 39% in the tetragonal one's and 7 to 43% in e33.", "In 5 doped zirconias, the standard deviation between two or three quasi-random arrangements was 0 to 1% in the monoclinic phase's mean static permittivity, 1 to 10% in the polar one's, 2 to 7% in the tetragonal one's and 3 to 32% in e33."], "phases": {"polar orthorhombic (Pca2₁)": {"mean_static_permittivity": {"r²SCAN+rVV10": 24.5, "r²SCAN": 25.6, "PBEsol": 26.0, "LDA": 24.1, "HSE06": 25.0}, "static_permittivity_11_22_33": {"r²SCAN+rVV10": [21.5, 26.7, 25.5], "r²SCAN": [21.9, 27.9, 26.8], "PBEsol": [22.9, 28.8, 26.2], "LDA": [21.5, 26.7, 24.1], "HSE06": [21.2, 27.2, 26.6]}, "mean_optical_permittivity": {"r²SCAN+rVV10": 5.03, "r²SCAN": 5.0, "PBEsol": 5.48, "LDA": 5.5, "HSE06": 4.63}, "e33_C_per_m2": {"r²SCAN+rVV10": -1.61, "r²SCAN": -1.53, "PBEsol": -1.5, "LDA": -1.63, "HSE06": -1.59}, "e31_C_per_m2": {"r²SCAN+rVV10": -2.05, "r²SCAN": -2.48, "PBEsol": -1.93, "LDA": -1.48, "HSE06": -2.74}, "e32_C_per_m2": {"r²SCAN+rVV10": -1.81, "r²SCAN": -1.9, "PBEsol": -1.69, "LDA": -1.57, "HSE06": -1.92}, "e15_C_per_m2": {"r²SCAN+rVV10": -0.31, "r²SCAN": -0.4, "PBEsol": -0.31, "LDA": -0.22, "HSE06": -0.46}, "e24_C_per_m2": {"r²SCAN+rVV10": 0.76, "r²SCAN": 0.75, "PBEsol": 0.79, "LDA": 0.79, "HSE06": 0.65}, "d33_pm_per_V": {"r²SCAN+rVV10": -2.4, "r²SCAN": -1.8, "PBEsol": -2.2, "LDA": -3.0, "HSE06": -1.9}, "d31_pm_per_V": {"r²SCAN+rVV10": -4.1, "r²SCAN": -6.5, "PBEsol": -4.0, "LDA": -1.9, "HSE06": -8.3}, "d32_pm_per_V": {"r²SCAN+rVV10": -2.5, "r²SCAN": -2.5, "PBEsol": -2.4, "LDA": -2.2, "HSE06": -2.2}, "d15_pm_per_V": {"r²SCAN+rVV10": -3.5, "r²SCAN": -4.9, "PBEsol": -3.7, "LDA": -2.3, "HSE06": -5.9}, "d24_pm_per_V": {"r²SCAN+rVV10": 8.6, "r²SCAN": 8.8, "PBEsol": 9.7, "LDA": 9.1, "HSE06": 7.5}, "d33f_pm_per_V": {"r²SCAN+rVV10": -4.38, "r²SCAN": -4.15, "PBEsol": -4.22, "LDA": -4.44, "HSE06": -4.25}, "C11_C22_C33_GPa": {"r²SCAN+rVV10": [356, 381, 369], "r²SCAN": [320, 376, 371], "PBEsol": [344, 367, 356], "LDA": [391, 389, 368], "HSE06": [298, 382, 378]}, "C23_C13_C12_GPa": {"r²SCAN+rVV10": [123, 102, 135], "r²SCAN": [120, 89, 118], "PBEsol": [121, 103, 134], "LDA": [131, 123, 159], "HSE06": [119, 79, 108]}, "C44_C55_C66_GPa": {"r²SCAN+rVV10": [88, 87, 127], "r²SCAN": [86, 79, 120], "PBEsol": [82, 82, 120], "LDA": [87, 92, 132], "HSE06": [88, 75, 117]}, "Hill_bulk_and_shear_moduli_GPa": {"r²SCAN+rVV10": [202, 108], "r²SCAN": [190, 104], "PBEsol": [198, 102], "LDA": [219, 110], "HSE06": [182, 103]}, "gap_eV": {"r²SCAN+rVV10": 3.38, "r²SCAN": 3.41, "PBEsol": 2.99, "LDA": 2.97, "HSE06": 4.67}, "lattice_constants_A": {"r²SCAN+rVV10": [5.255, 5.041, 5.07], "r²SCAN": [5.273, 5.054, 5.086], "PBEsol": [5.246, 5.036, 5.064], "LDA": [5.199, 4.997, 5.019], "HSE06": [5.268, 5.05, 5.082]}, "what_explains_them_in_r²SCAN+rVV10": {"volume_per_cation_site_A3": 33.58, "density_g_per_cm3": 8.241, "by_element": {"Lu": {"coordination": 6.7, "bond_A": 2.224, "bader_charge_e": 2.22, "mean_born_charge_e": 3.92, "shift_against_O_pm_per_MV_per_cm": 0.84, "shift_against_O_pm_per_percent_of_strain": -1.46}, "Hf": {"coordination": 6.7, "bond_A": 2.132, "bader_charge_e": 2.73, "mean_born_charge_e": 5.29, "shift_against_O_pm_per_MV_per_cm": 0.81, "shift_against_O_pm_per_percent_of_strain": -1.12}, "Zr": {"coordination": 6.7, "bond_A": 2.143, "bader_charge_e": 2.69, "mean_born_charge_e": 5.38, "shift_against_O_pm_per_MV_per_cm": 0.84, "shift_against_O_pm_per_percent_of_strain": -1.15}, "Nb": {"coordination": 6.3, "bond_A": 2.039, "bader_charge_e": 2.88, "mean_born_charge_e": 6.24, "shift_against_O_pm_per_MV_per_cm": 0.85, "shift_against_O_pm_per_percent_of_strain": -1.15}, "O": {"coordination": 3.3, "bond_A": 2.128, "bader_charge_e": -1.33, "mean_born_charge_e": -2.64}}, "largest_shear_stress_that_the_held_shape_leaves_GPa": 0.3, "anions'_mean_polar_shift_A": 0.288, "effective_polar_frequency_per_cm": 300, "ions'_part_of_the_permittivity_33": {"linear": 20.5, "between fields of ±1 MV/cm": 20.5}, "with_the_ions_clamped": {"e33_C_per_m2": 0.64, "C33_GPa": 431}, "ions'_part_of_e33_C_per_m2": {"linear": -2.26, "between strains of ±0.5%": -2.26}}}, "tetragonal (P4₂/nmc)": {"mean_static_permittivity": {"r²SCAN+rVV10": 37.9, "r²SCAN": 40.8, "PBEsol": 40.5, "LDA": 37.9, "HSE06": 37.5}, "static_permittivity's_principal_values": {"r²SCAN+rVV10": [21.1, 43.6, 49.0], "r²SCAN": [20.8, 47.7, 53.9], "PBEsol": [22.9, 46.4, 52.2], "LDA": [23.3, 40.3, 50.0], "HSE06": [21.6, 43.4, 47.4]}, "mean_optical_permittivity": {"r²SCAN+rVV10": 4.97, "r²SCAN": 4.94, "PBEsol": 5.43, "LDA": 5.47, "HSE06": 4.61}, "Hill_bulk_and_shear_moduli_GPa": {"r²SCAN+rVV10": [198, 64]}, "gap_eV": {"r²SCAN+rVV10": 3.52, "r²SCAN": 3.57, "PBEsol": 3.12, "LDA": 3.01, "HSE06": 4.88}, "lattice_constants_A": {"r²SCAN+rVV10": [5.093, 5.181, 5.079], "r²SCAN": [5.104, 5.207, 5.091], "PBEsol": [5.088, 5.167, 5.072], "LDA": [5.047, 5.102, 5.03], "HSE06": [5.1, 5.19, 5.085]}, "share_of_Hf_and_Zr_with_eight_bonds_of_those_that_vacancies_allow": {"r²SCAN+rVV10": 1.0, "r²SCAN": 1.0, "PBEsol": 1.0, "LDA": 1.0, "HSE06": 1.0}, "what_explains_them_in_r²SCAN+rVV10": {"volume_per_cation_site_A3": 33.51, "density_g_per_cm3": 8.258, "by_element": {"Lu": {"coordination": 7.6, "bond_A": 2.276, "bader_charge_e": 2.24, "mean_born_charge_e": 4.0, "shift_against_O_pm_per_MV_per_cm": 1.66}, "Hf": {"coordination": 6.8, "bond_A": 2.144, "bader_charge_e": 2.74, "mean_born_charge_e": 5.35, "shift_against_O_pm_per_MV_per_cm": 1.76}, "Zr": {"coordination": 6.7, "bond_A": 2.15, "bader_charge_e": 2.7, "mean_born_charge_e": 5.43, "shift_against_O_pm_per_MV_per_cm": 1.65}, "Nb": {"coordination": 4.3, "bond_A": 1.916, "bader_charge_e": 2.84, "mean_born_charge_e": 5.97, "shift_against_O_pm_per_MV_per_cm": 2.19}, "O": {"coordination": 3.1, "bond_A": 2.125, "bader_charge_e": -1.34, "mean_born_charge_e": -2.65}}, "largest_shear_stress_that_the_held_shape_leaves_GPa": 0.3, "anions'_mean_tetragonal_shift_along_a_b_c_A": [0.1, 0.25, 0.06], "effective_polar_frequency_per_cm": 229, "ions'_part_of_the_permittivity_33": {"linear": 43.1, "between fields of ±1 MV/cm": 43.4}}}, "monoclinic (P2₁/c)": {"mean_static_permittivity": {"r²SCAN+rVV10": 19.9, "r²SCAN": 20.2, "PBEsol": 20.8, "LDA": 19.7, "HSE06": 19.5}, "static_permittivity's_principal_values": {"r²SCAN+rVV10": [15.9, 21.0, 22.8], "r²SCAN": [16.3, 21.1, 23.2], "PBEsol": [16.7, 21.7, 24.0], "LDA": [15.8, 20.6, 22.7], "HSE06": [16.0, 20.1, 22.3]}, "mean_optical_permittivity": {"r²SCAN+rVV10": 4.89, "r²SCAN": 4.84, "PBEsol": 5.3, "LDA": 5.32, "HSE06": 4.48}, "Hill_bulk_and_shear_moduli_GPa": {"r²SCAN+rVV10": [164, 93]}, "gap_eV": {"r²SCAN+rVV10": 3.23, "r²SCAN": 3.24, "PBEsol": 2.83, "LDA": 2.82, "HSE06": 4.46}, "lattice_constants_A": {"r²SCAN+rVV10": [5.269, 5.107, 5.214], "r²SCAN": [5.317, 5.134, 5.207], "PBEsol": [5.283, 5.112, 5.198], "LDA": [5.221, 5.065, 5.167], "HSE06": [5.323, 5.141, 5.188]}, "what_explains_them_in_r²SCAN+rVV10": {"angles_deg": [90.0, 90.0, 99.1], "volume_per_cation_site_A3": 34.64, "density_g_per_cm3": 7.988, "by_element": {"Lu": {"coordination": 6.7, "bond_A": 2.214, "bader_charge_e": 2.21, "mean_born_charge_e": 3.86, "shift_against_O_pm_per_MV_per_cm": 0.49}, "Hf": {"coordination": 6.7, "bond_A": 2.129, "bader_charge_e": 2.72, "mean_born_charge_e": 5.25, "shift_against_O_pm_per_MV_per_cm": 0.56}, "Zr": {"coordination": 6.7, "bond_A": 2.138, "bader_charge_e": 2.68, "mean_born_charge_e": 5.3, "shift_against_O_pm_per_MV_per_cm": 0.57}, "Nb": {"coordination": 6.4, "bond_A": 2.041, "bader_charge_e": 2.88, "mean_born_charge_e": 6.24, "shift_against_O_pm_per_MV_per_cm": 0.59}, "O": {"coordination": 3.4, "bond_A": 2.128, "bader_charge_e": -1.33, "mean_born_charge_e": -2.61}}, "largest_shear_stress_that_the_held_shape_leaves_GPa": 0.8, "effective_polar_frequency_per_cm": 337, "ions'_part_of_the_permittivity_33": {"linear": 15.9, "between fields of ±1 MV/cm": 15.9}}}}, "changes": {"from": "Hf0.5Zr0.5O2, stress-free", "the polar phase's mean static permittivity": {"r²SCAN+rVV10": 1.6, "r²SCAN": 2.0, "PBEsol": 1.8, "LDA": 1.4, "HSE06": 2.3, "methods_agree_on_the_sign": "yes"}, "the polar phase's e33, in C/m²": {"r²SCAN+rVV10": -0.09, "r²SCAN": -0.16, "PBEsol": -0.06, "LDA": -0.02, "HSE06": -0.24, "methods_agree_on_the_sign": "yes"}, "the polar phase's d33 with its plane clamped, in pm/V": {"r²SCAN+rVV10": -0.5, "r²SCAN": -0.67, "PBEsol": -0.4, "LDA": -0.28, "HSE06": -0.93, "methods_agree_on_the_sign": "yes"}, "the tetragonal phase's mean static permittivity": {"r²SCAN+rVV10": -22.3, "r²SCAN": -36.5, "PBEsol": -22.9, "LDA": -8.3, "HSE06": -25.4, "methods_agree_on_the_sign": "yes"}, "the monoclinic phase's mean static permittivity": {"r²SCAN+rVV10": 1.4, "r²SCAN": 1.4, "PBEsol": 1.4, "LDA": 1.2, "HSE06": 1.4, "methods_agree_on_the_sign": "yes"}}, "r²SCAN+rVV10_structure_of_the_polar_phase": {"cell_A": [[10.509, 0.0, 0.0], [0.0, 10.082, 0.0], [0.0, 0.0, 10.14]], "fractional_positions": {"Lu": "0.9867 0.9925 0.9976; 0.5130 0.7576 0.7464; 0.4830 0.4948 0.4988; 0.2360 0.2546 0.0011", "Hf": "0.9821 0.9920 0.4989; 0.0125 0.7599 0.2482; 0.9840 0.4930 0.4997; 0.0171 0.2585 0.7477; 0.7307 0.7606 0.5007; 0.7353 0.2587 0.4987; 0.5165 0.7587 0.2506; 0.4843 0.4913 0.0002; 0.5149 0.2597 0.7493; 0.2643 0.9897 0.2477; 0.2353 0.7578 0.0014; 0.2338 0.7619 0.5023", "Zr": "0.0125 0.7584 0.7467; 0.9874 0.4925 0.9990; 0.0186 0.2569 0.2501; 0.7646 0.9914 0.7524; 0.7658 0.9906 0.2503; 0.7355 0.7614 0.0025; 0.7669 0.4921 0.2465; 0.7346 0.2567 0.0004; 0.4829 0.9874 0.0003; 0.4852 0.9919 0.5042; 0.2640 0.9899 0.7514; 0.2340 0.2591 0.5024", "Nb": "0.7668 0.4905 0.7500; 0.5172 0.2581 0.2499; 0.2685 0.4898 0.7539; 0.2662 0.4922 0.2507", "O": "0.8654 0.8480 0.8702; 0.8816 0.8569 0.6230; 0.8671 0.8553 0.3753; 0.8781 0.8499 0.1285; 0.9332 0.5831 0.8103; 0.8148 0.5893 0.5767; 0.9345 0.5913 0.3209; 0.8172 0.5884 0.0666; 0.8606 0.3606 0.8696; 0.8851 0.3574 0.6238; 0.8643 0.3589 0.3755; 0.8863 0.3569 0.1225; 0.9272 0.0954 0.8119; 0.8147 0.0910 0.5639; 0.9322 0.0900 0.3212; 0.8076 0.0893 0.0715; 0.6221 0.8931 0.8779; 0.6338 0.9034 0.6220; 0.6159 0.8963 0.3740; 0.6293 0.8934 0.1273; 0.6900 0.6433 0.8166; 0.5679 0.6716 0.5569; 0.6833 0.6591 0.3176; 0.5663 0.6585 0.0673; 0.6160 0.3969 0.8727; 0.6437 0.3960 0.6287; 0.6108 0.3847 0.3675; 0.6343 0.3926 0.1236; 0.6776 0.1599 0.8230; 0.5649 0.1668 0.5688; 0.6809 0.1631 0.3156; 0.5604 0.1641 0.0794; 0.3634 0.8572 0.8786; 0.3758 0.8586 0.6212; 0.3666 0.8589 0.3730; 0.3838 0.8457 0.1253; 0.4249 0.5827 0.8231; 0.3093 0.5937 0.5854; 0.4256 0.5898 0.3068; 0.3121 0.5829 0.0726; 0.3666 0.3595 0.8703; 0.3782 0.3541 0.6282; 0.3593 0.3572 0.3657; 0.3933 0.3573 0.1309; 0.4318 0.0929 0.8214; 0.3172 0.0911 0.5675; 0.4375 0.1030 0.3177; 0.3186 0.0773 0.0744; 0.1204 0.8818 0.8708; 0.1300 0.8964 0.6222; 0.1148 0.8885 0.3747; 0.1383 0.8871 0.1289; 0.1840 0.6455 0.8184; 0.0646 0.6635 0.5626; 0.1868 0.6500 0.3159; 0.0632 0.6632 0.0651; 0.1175 0.3965 0.8712; 0.1356 0.4008 0.6280; 0.1195 0.3985 0.3768; 0.1383 0.4076 0.1328; 0.1767 0.1554 0.8128; 0.0635 0.1650 0.5657; 0.1845 0.1560 0.3228; 0.0642 0.1673 0.0791"}}, "run_times": ["one phase's search with PET-MAD, and its r²SCAN+rVV10 relaxations in our DFT code, 6 runs (96 atoms): 150 to 372 s each on 8 vCPUs (AMD EPYC).", "r²SCAN+rVV10 relaxations and responses to fields and strains, for 3 phases, in our DFT code (96 atoms): 4,110 s on 16 vCPUs (AMD EPYC).", "the phases relaxed again in r²SCAN, in our DFT code, with steps from PET-MAD (96 atoms): 282 s on 8 vCPUs (AMD EPYC).", "r²SCAN relaxations and responses to fields and strains, for 3 phases, in our DFT code (96 atoms): 1,830 s on 16 vCPUs (AMD EPYC).", "the phases relaxed again in PBEsol, in our DFT code, with steps from PET-MAD (96 atoms): 143 s on 8 vCPUs (AMD EPYC).", "PBEsol relaxations and responses to fields and strains, for 3 phases, in our DFT code (96 atoms): 1,677 s on 16 vCPUs (Intel Xeon).", "the phases relaxed again in LDA, in our DFT code, with steps from PET-MAD (96 atoms): 216 s on 8 vCPUs (AMD EPYC).", "LDA relaxations and responses to fields and strains, for 3 phases, in our DFT code (96 atoms): 1,437 s on 16 vCPUs (AMD EPYC).", "HSE06 relaxations and responses to fields and strains, for 3 phases, in our DFT code (96 atoms): 508 s on one H200."]}